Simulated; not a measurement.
{"formula": "Al2SiO5", "space_group": "Pnnm", "property": "self-trapping of a carrier as a small polaron", "of": {"carrier": "electron"}, "method": {"name": "r²SCAN supercell at one k-point, searched from several distortions in PBEsol, with the carrier's self-interaction avoided by taking its energy from an orbital of the distorted, neutral cell and its forces from a run with a twentieth of it", "program": "VASP 6.6.1, with our DFT code for the permittivities", "known_error": "In 34 cases in oxides and halides, of which only three were free holes, it agreed with measurement on whether a carrier traps itself."}, "notes": ["A starting distortion around a single atom was calculated for Al, and for no other element.", "Only a few of the crystal's bonds and sites were distorted, so a trap elsewhere isn't ruled out.", "The remaining notes are on the crystal's structure and ground state.", "The gap in r²SCAN is typically 20 to 30% too narrow, by our tests."], "caution": "Some of these results are doubtful; see the notes after them.", "structure": {"cell": {"a": 7.791, "b": 7.897, "c": 5.558}, "sites": [["Al", "4e", 0, 0, 0.2418], ["Al", "4g", 0.1297, 0.3612, 0], ["Si", "4g", 0.2462, 0.7484, 0], ["O", "4g", 0.0773, 0.1371, 0], ["O", "4g", 0.1029, 0.5999, 0], ["O", "4g", 0.4247, 0.6376, 0], ["O", "8h", 0.2298, 0.8666, 0.2396]], "relaxed_in": "r²SCAN", "starting_structure": "a measured one from the Crystallography Open Database"}, "values": {"trapping_energy_eV": 0.0}, "ground_state": {"method": "r²SCAN", "program": "our DFT code", "energy_above_hull_meV_per_atom": 0, "magnetic_order": "none"}, "notes_on_the_results": {"notes": ["The supercell has 64 atoms, and its images lie 9.6 Å apart. In that cell, at one mean-value k-point, away from Γ, VASP relaxed three starting distortions with PBEsol, in which none bound the electron, and then the likeliest of them with r²SCAN. In r²SCAN, at that k-point, the undistorted cell's lowest empty orbital is 71% on O, 21% on Al and 8% on Si, counting only what lies within spheres about the atoms, which would miss much of it if it is s-like.", "No self-trapped electron was found. From the likeliest starting structure it spread too far to count as localised in both functionals, even when the forces that it exerts on the atoms were artificially increased. So the trapping energy is given as 0. A large polaron, wider than the cell, isn't ruled out.", "Another form of this crystal is 2 meV per atom lower, so this one may be unstable to a distortion that this supercell can't hold."]}, "run_times": {"this_property": ["Our DFT code, r²SCAN single point (32 atoms, 24 k-points): 11 s on 4 vCPUs (AMD EPYC).", "Our DFT code, r²SCAN DFPT Γ-point phonons, permittivity and Born charges with their ground state (32 atoms, 24 k-points, further k-points of its own for the field's response): 50 s on 16 vCPUs (AMD EPYC).", "pydefect, finite-size charge corrections: 2 s on 4 vCPUs (AMD EPYC)."]}}